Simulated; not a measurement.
{"formula": "Ag2Te2S", "space_group": "C2/m", "property": "surface energy and work function", "of": {"face": "(1 0 0)", "termination": "Te, with Ag at 1.05 Å beneath it as cut"}, "method": {"name": "r²SCAN+rVV10 on a slab", "program": "dft", "known_error": "In our r²SCAN tests, work functions were 0.2 eV too low on average and up to 0.7 (37 faces of 16 crystals), and five elements' mean surface energies within 21% of measurement; compounds' are untested."}, "notes": ["The surface stress is rough: in our test on one face of a metal, it went from 0.8 to 1.9 N/m with the mesh and the thickness.", "The cut breaks 13.1 Ag–Te (2.88 Å) bonds per nm², for the two new faces together.", "The slab is bare and stoichiometric. A learned potential (PET-OMat) chose its cut and starting positions, from which r²SCAN+rVV10 relaxed it. A reconstruction may have been missed, and no other thickness was tried.", "The values leave out spin–orbit coupling."], "caution": "Some of these results are doubtful; see the notes after them.", "values": {"surface_energy_J_per_m2": 0.42, "work_function_eV": 4.3, "tensile_surface_stress_averaged_over_directions_N_per_m": 0.4, "outer_atoms_move_out_from_slab_middle_A": {"Te": 0.11}}, "structure": {"cell": {"a": 17.486, "b": 4.257, "c": 7.186, "beta": 90.81}, "sites": [["Ag", "4i", 0.0667, 0, 0.1145], ["Ag", "4i", 0.3352, 0, 0.3199], ["Te", "4i", 0.0525, 0, 0.6458], ["Te", "4i", 0.2753, 0, 0.6987], ["S", "4i", 0.3653, 0, 0.9591]], "relaxed_in": "r²SCAN+rVV10", "starting_structure": "a calculated one from the Alexandria database", "slab": {"atoms": 40, "thickness_A": 17.5, "surface_cell": {"a": 7.19, "b": 8.51, "gamma": 90.0}}}, "ground_state": {"method": "r²SCAN+rVV10", "program": "dft", "energy_above_hull_meV_per_atom": 72, "magnetic_order": "none"}, "notes_on_the_results": {"notes": ["Relaxing doubles the face's cell.", "It moves Ag atoms by up to 1.2 Å, so the values are of a face that has rearranged, and may no longer end as it was cut."]}, "run_times": {"this_property": ["The learned potential PET-OMat, first guess at the structure, which DFT may not use (10 atoms): 9 s on 4 vCPUs (Intel Xeon).", "The learned potential PET-OMat, screening and relaxations of candidate slabs, 3 runs (at most 112 atoms): from 75 s (1 face) to 6.2 min (14 faces) on 16 vCPUs (AMD EPYC), summing to 9.3 min.", "r²SCAN+rVV10 relaxation in a fixed cell, 3 runs (cell with vacuum): from 56 s (20 atoms, 45 k-points, 7 steps) to 7.1 min (50 atoms, 18 k-points, 14 steps) on 16 vCPUs, summing to 9.6 min.", "r²SCAN+rVV10 single point (20 atoms, 91 k-points, cell with vacuum): 4 s on one H100 GPU.", "r²SCAN+rVV10 single point, 5 runs: from 28 s (10 atoms, 910 k-points) to 2.0 min (20 atoms, 448 k-points) on 16 vCPUs, summing to 6.3 min.", "Together these used 6.7 vCPU-hours and 4 s of an H100.", "These runs were for 3 cuts of its faces together."]}}